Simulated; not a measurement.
{"formula": "Sr4Pd4O11", "space_group": "Pm", "property": "electric field gradients and quadrupole couplings", "method": {"name": "r²SCAN", "program": "dft", "known_error": "In our tests on 74 crystals, 83 quadrupole couplings of various elements lay typically 10% from the measured ones, and within 25% four times in five, though small ones can be far off."}, "notes": ["The gradients are for atoms at rest. Vzz is the tensor's principal value of largest size. A coupling is the size of eQVzz/h, for the isotope's tabulated quadrupole moment Q (Stone, IAEA, INDC(NDS)-0833, 2021). A site's number counts its element's sites in the structure's order."], "caution": "Some of these results are doubtful; see the notes after them.", "structure": {"cell": {"a": 5.531, "b": 7.998, "c": 5.599, "beta": 90.17}, "sites": [["Sr", "1a", 0, 0, 0], ["Sr", "1a", 0.4767, 0, 0.5019], ["Sr", "1b", -0.0009, 0.5, 0.9161], ["Sr", "1b", 0.5148, 0.5, 0.408], ["Pd", "2c", 0.4968, 0.2526, 0.9567], ["Pd", "2c", 0.9938, 0.2527, 0.4589], ["O", "1a", 0.5376, 0, 0.9615], ["O", "1a", 0.9166, 0, 0.4513], ["O", "1b", 0.0797, 0.5, 0.4671], ["O", "2c", 0.1934, 0.2228, 0.7591], ["O", "2c", 0.2945, 0.2249, 0.2581], ["O", "2c", 0.7022, 0.301, 0.6733], ["O", "2c", 0.7871, 0.2984, 0.1639]], "relaxed_in": "r²SCAN", "starting_structure": "a calculated one from the Open Quantum Materials Database"}, "values": {"sites": {"Sr1": {"Vzz_1e21_V_per_m2": 5.29, "asymmetry": 0.85, "isotope": "87Sr", "quadrupole_coupling_size_MHz": 39.0, "highest_NQR_line_MHz": 6.1}, "Sr2": {"Vzz_1e21_V_per_m2": -3.35, "asymmetry": 0.79, "isotope": "87Sr", "quadrupole_coupling_size_MHz": 24.7, "highest_NQR_line_MHz": 3.9}, "Sr3": {"Vzz_1e21_V_per_m2": 12.8, "asymmetry": 0.16, "isotope": "87Sr", "quadrupole_coupling_size_MHz": 94.3, "highest_NQR_line_MHz": 15.7}, "Sr4": {"Vzz_1e21_V_per_m2": 9.06, "asymmetry": 0.3, "isotope": "87Sr", "quadrupole_coupling_size_MHz": 66.8, "highest_NQR_line_MHz": 11.1}, "Pd1": {"Vzz_1e21_V_per_m2": null}, "Pd2": {"Vzz_1e21_V_per_m2": null}, "O1": {"Vzz_1e21_V_per_m2": 26.8, "asymmetry": 0.02, "Vzz_axis": "along b (towards a neighbouring Pd)", "isotope": "17O", "quadrupole_coupling_size_MHz": 16.6, "highest_NQR_line_MHz": 4.97}, "O2": {"Vzz_1e21_V_per_m2": 17.4, "asymmetry": 0.39, "Vzz_axis": "along b (towards a neighbouring Pd)", "isotope": "17O", "quadrupole_coupling_size_MHz": 10.8, "highest_NQR_line_MHz": 3.13}, "O3": {"Vzz_1e21_V_per_m2": 17.5, "asymmetry": 0.46, "Vzz_axis": "along b", "isotope": "17O", "quadrupole_coupling_size_MHz": 10.9, "highest_NQR_line_MHz": 3.14}, "O4": {"Vzz_1e21_V_per_m2": 16.0, "asymmetry": 0.36, "Vzz_axis": "towards a neighbouring Pd", "isotope": "17O", "quadrupole_coupling_size_MHz": 9.91, "highest_NQR_line_MHz": 2.9}, "O5": {"Vzz_1e21_V_per_m2": 16.4, "asymmetry": 0.36, "Vzz_axis": "towards a neighbouring Pd", "isotope": "17O", "quadrupole_coupling_size_MHz": 10.2, "highest_NQR_line_MHz": 2.97}, "O6": {"Vzz_1e21_V_per_m2": 15.4, "asymmetry": 0.54, "Vzz_axis": "towards a neighbouring Pd", "isotope": "17O", "quadrupole_coupling_size_MHz": 9.55, "highest_NQR_line_MHz": 2.72}, "O7": {"Vzz_1e21_V_per_m2": 15.7, "asymmetry": 0.46, "Vzz_axis": "towards a neighbouring Pd", "isotope": "17O", "quadrupole_coupling_size_MHz": 9.73, "highest_NQR_line_MHz": 2.81}}}, "ground_state": {"method": "r²SCAN", "program": "dft", "energy_above_hull_meV_per_atom": 93, "magnetic_order": "none"}, "notes_on_the_results": {"notes": ["In 10²¹ V/m², Vzz comes out as −4.69 (asymmetry 0.29) at Pd1 and −2.76 (asymmetry 0.87) at Pd2. That isn't given as a value, since it's what is left of large parts that cancel, on which our codes have disagreed.", "By Löwdin's projections, O1's p orbital along the axis of Vzz holds 1.17 electrons, and the two across it 1.82 each on average; O2's p orbital along the axis of Vzz holds 1.37 electrons, and the two across it 1.77 each on average; O3's p orbital along the axis of Vzz holds 1.36 electrons, and the two across it 1.76 each on average. These counts move charge from anions to cations, so they compare only between sites with like neighbours, and to about 0.03 electron. In our tests such counts followed large changes of a gradient, but not always those of about 10%.", "Where the asymmetry is near 1, Vzz's sign and axis say little.", "The remaining notes are on the crystal's structure and ground state.", "In r²SCAN, a gap as narrow as this crystal's is often half the real one, or less."]}, "run_times": {"this_property": ["r²SCAN single point with electric field gradients (19 atoms, 150 k-points): 16 s on 16 vCPUs (AMD EPYC).", "r²SCAN single point (19 atoms, 150 k-points): 22 s on 16 vCPUs (AMD EPYC).", "Together these used 10 vCPU-minutes."]}}